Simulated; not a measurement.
{"formula": "KNaCuP", "space_group": "P2_1/m", "property": "band gap", "method": {"name": "HSE06, without phonons or spin–orbit coupling, but for the values that name the coupling", "program": "dft", "known_error": "In our tests on 80 compounds of Cu or Ag, HSE06 missed the measured gap by 0.35 eV on average, and was usually too narrow."}, "notes": ["Coordinates of k are in the reciprocal axes of the conventional cell."], "structure": {"cell": {"a": 5.62, "b": 5.302, "c": 6.318, "beta": 105.66}, "sites": [["K", "2e", 0.4395, 0.25, 0.813], ["Na", "2e", 0.812, 0.25, 0.5101], ["Cu", "2a", 0, 0, 0], ["P", "2e", 0.208, 0.25, 0.2699]], "relaxed_in": "r²SCAN", "starting_structure": "a calculated one from the Open Quantum Materials Database"}, "values": {"band_gap_eV": 1.5, "gap_type": "indirect", "valence_top_at": "zone-boundary point k = (0, 0, 0.5)", "conduction_bottom_at": "Γ", "least_direct_gap_eV": 1.98, "least_direct_gap_at": "Γ", "band_gap_with_spin_orbit_eV": 1.49}, "ground_state": {"method": "r²SCAN", "program": "dft", "energy_above_hull_meV_per_atom": 13, "band_gap_eV": 0.99, "magnetic_order": "none"}, "notes_on_the_results": {"notes": ["The gap with spin–orbit coupling is HSE06's, less the 0.01 eV that the coupling takes from the gap in r²SCAN on this structure."]}, "run_times": {"this_property": ["HSE06 single point with band energies (8 atoms, 90 k-points, bands at 3 k-points): 21 s on 16 vCPUs (Intel Xeon).", "r²SCAN+SOC single point with band energies (8 atoms, 60 k-points, with a search for the band edges over many further k-points): 9 s on 16 vCPUs (Intel Xeon).", "Together these used 8.0 vCPU-minutes.", "Of these, the runs added for a study of the band edges with spin–orbit coupling (methods run: r²SCAN+SOC) used 2.4 vCPU-minutes.", "A calculation may also rest on runs that weren't added for it."]}}